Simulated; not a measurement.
{"formula": "La2WO6", "space_group": "Pmn2_1", "property": "point defect", "of": {"defect": "Nb on W's site", "site": ["W", "4b", 0.1682, 0.7299, 0.989]}, "method": {"name": "DD-RSH-CAM supercell at one k-point, with the atoms held where r²SCAN left them after a search in PBEsol, and corrected for its size", "program": "VASP 6.6.1, with our DFT code for the band gap and the permittivities, and pydefect 0.10.1 for the correction", "known_error": "Four deep acceptors' levels were 0.4 to 1.2 eV deeper than measured."}, "notes": ["Where Nb has a partly filled d or f shell, its levels are less sure, since its structures and spins are r²SCAN's, and a hybrid too can misplace such a shell.", "This Nb has no valence electron left to give once the defect's charge is −1, so at +1 the further holes are on the host's atoms, some of which may have formed a new bond. Only the nearest neighbours are listed, so longer bonds may be left out.", "The remaining notes are on the crystal's structure and ground state.", "A real form can lie above another if it is made at high pressure or temperature. DFT can also misrank two forms, as r²SCAN puts rutile above anatase, and hcp Co above bcc.", "In a wide-gap oxide of Ti, V, Nb, Ta, Mo or W, the gap in r²SCAN is typically 0 to 15% below the measured edge of absorption, by our tests."], "caution": "Some of these results are doubtful; see the notes after them.", "structure": {"cell": {"a": 16.578, "b": 8.89, "c": 5.529}, "sites": [["La", "2a", 0, 0.0371, 0], ["La", "2a", 0, 0.7106, 0.4158], ["La", "4b", 0.1598, 0.0059, 0.5065], ["La", "4b", 0.1811, 0.3411, 0.0371], ["W", "2a", 0, 0.2492, 0.5205], ["W", "4b", 0.1682, 0.7299, 0.989], ["O", "2a", 0, 0.0077, 0.5414], ["O", "2a", 0, 0.4482, 0.5373], ["O", "4b", 0.0794, 0.2117, 0.2743], ["O", "4b", 0.0837, 0.2139, 0.7565], ["O", "4b", 0.0957, 0.874, 0.17], ["O", "4b", 0.0996, 0.7709, 0.7283], ["O", "4b", 0.1108, 0.5828, 0.1494], ["O", "4b", 0.2296, 0.572, 0.8593], ["O", "4b", 0.2416, 0.798, 0.231], ["O", "4b", 0.2449, 0.8608, 0.7701]], "relaxed_in": "r²SCAN", "starting_structure": "a measured one from the Crystallography Open Database"}, "values": {"host_band_gap_eV": 5.61, "stable_charges": null, "transition_levels": [{"charges": "+1/-1", "above_valence_band_eV": null, "below_conduction_band_eV": null}]}, "ground_state": {"method": "r²SCAN", "program": "our DFT code", "energy_above_hull_meV_per_atom": 7, "magnetic_order": "none"}, "notes_on_the_results": {"notes": ["Charges from +3 to −1 were calculated, in a supercell of 108 atoms whose images lie 10.5 Å apart. There, at one mean-value k-point, away from Γ, VASP relaxed 14 defect structures with PBEsol, and then, with r²SCAN, the best at each charge that the defect held. A relaxation stops, often at its first step in the second functional, once it is predicted to gain under 4 meV more in the first or 8 meV in the second, and that gain is counted. One that runs out of steps may have up to 50 meV left. The size correction (after Kumagai and Oba) uses a static permittivity of 18 to 25 by axis. Of two sites it is on the one that is lowest at a charge of −1, by 0.09 eV in PBEsol. Its other charges were started only there, and on another site its levels may differ.", "VASP then ran DD-RSH-CAM on three of the defect's structures and on the perfect cell, with the atoms held. Those are the states that were stable in r²SCAN or might become so, and the hybrid hasn't tested any other charge. The valence-band top is the perfect cell's highest level, moved by r²SCAN's step from its k-point to the true top, and the gap of 5.6 eV is DD-RSH-CAM's by our DFT code. These values leave out spin–orbit coupling, which narrows the ground state's gap by 0.04 eV. DD-RSH-CAM's share of exact exchange falls from 100% at short range to 23% at long range, which is the inverse of the crystal's electronic permittivity, and is half way between at 0.4 Å. Where a band edge is made of d levels whose shell isn't full, DD-RSH-CAM's gap can be far too wide: by 1 to 3 eV in the monoxides from MnO to NiO (Liu et al., 2020, J. Phys.: Condens. Matter 32, 015502). In our tests it is 0.7 eV too wide in TiO₂, whose shell is empty, and in LiCoO₂, whose cobalt has no moment, it is 6.5 eV where HSE06 gives 4.2.", "The study in r²SCAN has these doubts. A hole traps itself beside it by 0.91 eV, and in the perfect crystal by 0.93 eV, so the defect hardly binds it, and the energy and levels at a charge of 0 aren't counted. The hybrid ran only on its structures, so a level beside a charge of 0 isn't settled here either.", "As the Fermi level rises through the gap, the defect's charge seems to go from +1 to −1. (+1/−1) isn't settled, and came out 1.93 eV above the valence-band top and 3.68 eV below the conduction-band bottom. It takes more than one electron at once, but there the charge 0 lies 0.08 eV higher, so near that a negative U isn't shown.", "Counting from the valence-band top, the study from r²SCAN's energies, in HSE06's gap of 4.3 eV, has (+1/0) unsettled at 0.78 eV; (0/−1) at 0.91 eV. That puts (0/−1) 3.43 eV below HSE06's conduction-band bottom. That study's energy at a charge of 0 isn't plain r²SCAN's, whose self-interaction tends to spread a carrier. The trapped hole's energy is taken from its orbital, as calculated in the same structure without that carrier. Not all of that study's levels are settled.", "At a charge of −1, it has 6 O at 1.92 to 2.20 Å, where W had 6 O at 1.84 to 2.11 Å. At a charge of +1, it has 6 O at 1.94 to 2.04 Å, where W had 6 O at 1.84 to 2.11 Å, and lies 0.3 Å off the site, and 2 O atoms have moved 0.6 to 0.8 Å off their sites.", "At a charge of 0, DD-RSH-CAM leaves a force of 1.3 eV/Å, net of any in the perfect cell, on an atom of a localised state that misses being stable by 0.08 eV, so that state might gain up to some tenths of an eV by relaxing. With self-interaction taken out, the study in r²SCAN traps a hole 0.91 eV from the valence-band top, at a charge of 0. Methods can differ by half an eV or more on such a carrier, even on one structure.", "The remaining notes are on the crystal's structure and ground state.", "The crystal lies 7 meV per atom above another structure of this formula, one from the Materials Project in space group P2_12_12_1."]}, "run_times": {"this_property": ["Our DFT code, r²SCAN DFPT permittivity and Born charges with their ground state (54 atoms, 12 k-points, further k-points of its own for the field's response): 2.1 min on 16 vCPUs (AMD EPYC).", "Our DFT code, RPA@r²SCAN dielectric matrix at one q-point with its ground state (54 atoms, 2 k-points, 3,399 empty bands, 100 eV screening cutoff): 7.2 min on 16 vCPUs (AMD EPYC).", "Our DFT code, DD-RSH-CAM single point (54 atoms, 8 k-points): 3.9 min on 32 vCPUs (AMD EPYC).", "Our DFT code, DD-RSH-CAM's screened stand-in single point with band energies (54 atoms, 8 k-points, bands at 2 k-points): 6.3 min on 32 vCPUs (AMD EPYC).", "Our DFT code, r²SCAN single point (54 atoms, 12 k-points): 43 s on 4 vCPUs (AMD EPYC).", "Our DFT code, HSE06 single point with band energies (54 atoms, 8 k-points, bands at 2 k-points): 6.3 min on 32 vCPUs (AMD EPYC).", "Our DFT code, r²SCAN single point with band energies (54 atoms, 30 k-points, bands at 4 k-points): 30 s on 16 vCPUs (AMD EPYC).", "Our DFT code, r²SCAN DFPT Γ-point phonons, permittivity and Born charges with their ground state (54 atoms, 12 k-points, further k-points of its own for the field's response): 8.0 min on 16 vCPUs (AMD EPYC).", "pydefect, finite-size charge corrections, 28 runs: 2 to 7 s each on 4 vCPUs (AMD EPYC), summing to 89 s.", "Its runs, timed or not, include those on the perfect crystal, and the semilocal search for the defect's structures."]}}